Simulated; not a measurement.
{"formula": "Bi2Te3", "space_group": "R-3m", "property": "relaxed structure and ground state", "method": {"name": "optB86b-vdW", "program": "VASP 6.6.1", "in_general": "The crystal is relaxed with density functional theory in VASP, a plane-wave PAW code, using optB86b-vdW, a nonlocal van der Waals functional, with spin. DFT starts from a learned potential's guess (PET-MAD or PET-OMat) where that lies near the starting structure, and from the starting structure too where the guess goes far. A few collinear magnetic orders are tried wherever a moment survives, and the relaxation keeps the starting symmetry unless such an order lowers it. All this is at 0 K, for perfectly ordered crystals, without zero-point energy, spin–orbit coupling or a Hubbard U. VASP gives the energies, forces and stresses, and our own optimiser moves the atoms and the cell, with the stress corrected for the finite cutoff.", "caveats": ["Spin–orbit coupling, which is left out, may narrow or close this gap. In our tests on 266 insulators with bismuth, pooled over methods from PBE and r²SCAN to hybrids and G₀W₀, it took 0.45 eV off the gap in the median, and up to 1.7."]}, "structure": {"cell": {"a": 4.413, "c": 31.162}, "sites": [["Bi", "6c", 0, 0, 0.399], ["Te", "3a", 0, 0, 0], ["Te", "6c", 0, 0, 0.2122]], "relaxed_in": "optB86b-vdW", "starting_structure": "a measured one from the Crystallography Open Database", "before_relaxation": {"space_group": "R-3m", "cell": {"a": 4.395, "c": 30.44}, "sites": [["Bi", "6c", 0, 0, 0.4005], ["Te", "3a", 0, 0, 0], ["Te", "6c", 0, 0, 0.2097]]}}, "values": {"volume_Å3_per_atom": 35.03, "density_g_per_cm3": 7.59, "formation_energy_eV_per_atom": -0.217, "band_gap_eV": 0.34, "least_direct_gap_eV": 0.34, "magnetic_order": "none"}, "measured": ["Measured at an unlisted temperature: a = 4.395 Å and c = 30.440 Å (Feutelais et al., Materials Research Bulletin, 1993; COD 9012064). The relaxed volume is 3.2% larger. In the measured cell, the relaxed fractional coordinates put every atom within 0.08 Å of its measured place."], "notes_on_the_results": {"notes": ["Relaxed Bi₂Te₃: space group R-3m, 5 atoms in the primitive cell, 35.03 Å³ per atom, 7.59 g/cm³", "Neighbours: Bi has 6 Te (3 at 3.08 and 3 at 3.27 Å) [BiTe₆ octahedron, angles 85 to 92°]. Te1 has 6 Bi at 3.27 Å. Te2 has 3 Bi at 3.08 Å.", "The strongest bonds, judged by their lengths, form layers, and the shortest contact between those is Te–Te at 3.81 Å.", "DFT ends in this structure both from the starting structure and from a learned potential's guess.", "Formation energy: −0.217 eV per atom, from rhombohedral Bi (space group R-3m) and trigonal Te (space group P3_121).", "Magnetism: no moments survive from a start with parallel spins.", "Band gap (optB86b-vdW): 0.34 eV, direct, at Γ. Spin–orbit coupling, which is left out, may narrow or close this gap. In our tests on 266 insulators with bismuth, pooled over methods from PBE and r²SCAN to hybrids and G₀W₀, it took 0.45 eV off the gap in the median, and up to 1.7."]}, "run_times": {"this_calculation": ["VASP, optB86b-vdW single point, 2 runs (5 atoms, spin-polarised, light settings): 24 s (49 k-points) and 29 s (32 k-points) on 16 vCPUs (AMD EPYC).", "The learned potential PET-OMat, finite-difference Hessian to precondition DFT's relaxation, 3 runs (5 atoms): 7 to 9 s each on 4 vCPUs, summing to 25 s.", "VASP, optB86b-vdW relaxation, 3 runs (5 atoms): from 78 s (49 k-points, 4 steps) to 2.0 min (121 k-points, 5 steps) on 16 vCPUs, summing to 4.8 min.", "VASP, optB86b-vdW single point with band energies (5 atoms, 121 k-points, bands at 131 k-points): 55 s on 16 vCPUs (AMD EPYC).", "Together these used 1.8 vCPU-hours."]}}